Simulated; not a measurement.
{"formula": "Lu2(CN2)3", "space_group": "R-3c", "property": "spin–orbit splittings at the band edges", "method": {"name": "r²SCAN with spin–orbit coupling", "program": "dft", "known_error": "In our tests on 11 semiconductors with no atom heavier than tellurium, r²SCAN's split-off energies were typically 5% under the measured ones (in Carrier and Wei, arXiv:cond-mat/0403409), while its gaps are usually too narrow, and its spin splittings have had only one test against measurement (Sakano et al., arXiv:1205.3005)."}, "notes": ["The bands, and so the gap, were made self-consistent with spin–orbit coupling, with no atom moved.", "The crystal has an inversion, which with time reversal keeps every level twofold, so no band's spins are split.", "Coordinates of k are in the reciprocal axes of the conventional cell.", "The remaining notes are on the crystal's structure and ground state.", "The gap in r²SCAN is typically 20 to 30% too narrow, by our tests."], "values": {"r²SCAN_gap_without_the_coupling_eV": 4.51, "r²SCAN_gap_with_the_coupling_eV": 4.47, "valence_top_at": "near k = (0.08, 0.46, 1)", "conduction_bottom_at": "near k = (0.25, 0, 0.5)", "valence_spin_splitting_meV": 0, "valence_spin_splitting_coefficient_α_eV_Å": 0, "conduction_spin_splitting_meV": 0, "conduction_spin_splitting_coefficient_α_eV_Å": 0}, "structure": {"cell": {"a": 6.269, "c": 29.46}, "sites": [["Lu", "12c", 0, 0, 0.1641], ["C", "18e", 0.2965, 0, 0.25], ["N", "36f", 0.0042, 0.4099, 0.9559]], "relaxed_in": "r²SCAN", "starting_structure": "a measured one from the Crystallography Open Database"}, "ground_state": {"method": "r²SCAN", "program": "dft", "energy_above_hull_meV_per_atom": 0, "magnetic_order": "none"}, "notes_on_the_results": {"notes": ["Without the coupling, neither edge is a threefold level that lies clear of the other bands, so no split-off energy is given."]}, "run_times": {"this_property": ["r²SCAN+SOC single point with band energies (22 atoms, 32 k-points, with a search for the band edges over many further k-points): 16 s on 16 vCPUs (AMD EPYC)."]}}